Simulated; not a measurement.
{"film": "amorphous In–Ga oxide (In:Ga = 1:2)", "atoms_in_a_cell": {"In": 24, "Ga": 48, "O": 108}, "method": "Plane-wave PAW calculations in our DFT code, on periodic amorphous cells of about 72 metal atoms, which a learned potential quenched and r²SCAN relaxed. The other methods are single points there, and the nuclei are at rest. DD-PBE0 has 1/ε∞ of exact exchange, and HISS is a double range-separated hybrid. DD-RSH-CAM has Thomas and Fermi's range here, counting the d shells, which isn't fitted to ε(q) as the published method's is. In the gaps that share is 0.284 and that range 1.29 Å⁻¹, while for ε∞ DD-PBE0's share is 1.11 over r²SCAN's ε∞ of the cell. The structures are from the one k-point (¼, ¼, ¼), and the levels and masses from a 2×2×2 mesh that includes Γ. Permittivities are by perturbation theory, with the field on a shifted 2×2×2 mesh. The middle of the smooth cutoff is at 540 eV, or 510 in the hybrids and 570 in TASK, and the ageing's trials were at 330.", "film's_making": "The film is modelled by 8 cubic, periodic and stoichiometric cells of 180 atoms, with no surface and no hydrogen of their own. A learned potential cooled each from a melt, at 10 K/ps from 1,900 to 700 K, at no pressure. r²SCAN relaxed the cells to zero pressure, though a cube keeps a shear stress of about 1 GPa, and aged them: it put a vacancy (neutral, and +2) or a proton at each O, or a hydride beside each metal atom, relaxed, undid that and relaxed again, and kept any form that was over 0.04 eV lower with no O–O or metal–metal bond. A wider search can still find lower ones. A sputtered or ALD film isn't made so, and its structure may differ.", "definitions": "The gap is from the highest filled level to the lowest empty one. The former is a localised tail state, so it isn't a Tauc gap. An edge's zero is the electrostatic potential within 0.5 Å of the O nuclei, less the free atom's, as a mean. It depends on the PAW datasets, so only changes between films in one method mean anything. Those aren't band offsets, since the zero moves with O's neighbours, as a core level does. The mass is the mean of three at the conduction band's minimum, with no carriers. The ions' part is harmonic and at fixed strain, and one soft mode can raise it greatly, so a film's is its cells' median. A metal atom is bonded to each O within 2.65 Å for In, 2.4 for Ga and 2.5 for Zn. The number of atoms that a state is spread over is the inverse of the sum of their shares' squares. Bragg strength is the mean of the three largest |⟨exp(ik·r)⟩|², and crystal-like atoms are counted by Steinhardt's q₆, each for the more ordered of the cations and the anions. A cell that passed 0.35 or 25% was dropped.", "known_errors": "In one cell of InGaZnO₄, Γ alone gave gaps within 0.05 eV (1.1%) of this mesh's in r²SCAN, TASK, HSE06, PBE0, DD-RSH-CAM and G₀W₀, and finer meshes raised r²SCAN's ε∞ by 0.4%. G₀W₀'s gap there, at Γ, was 21% wider from HSE06 than from r²SCAN. Before any ageing, eight cells of InGaZnO₄ that were three times as large had mean gaps at Γ 11 ± 4% narrower in r²SCAN and 7 ± 2% in HSE06 than eight of this size (with standard errors). So the gap isn't converged in size, probably since a larger cell holds a deeper tail state. In r²SCAN those cells were 1.3 ± 0.8% denser, and their mean bonds 0.1 to 0.2% longer. For ten cells drawn at random across the films, r²SCAN in VASP (at 600 eV, with its own PAW datasets) gave gaps at Γ 1.2 to 2.7% narrower than our DFT code's, and pressures of 0.8 to 1.1 GPa, which our DFT code's stiffnesses turn into 0.8 to 1.2% more volume. With harder datasets, at 750 eV and Γ alone, one of them had −0.6 GPa.", "lab_check": "Against measured films, r²SCAN's densities of InGaZnO₄, In₂O₃ and Ga₂O₃ were 2.3% off and the peaks of six bond lengths 0.9% (root mean squares), within our bars of 5 and 2%. Ten measured gaps, of eight compositions from In:Ga:Zn 1:0:1 to Ga₂O₃, were compared with the nearest of ours. On average HSE06's were 21% too narrow, which misses our bar of 15%, r²SCAN's 56%, TASK's 25% and those of G₀W₀ on r²SCAN 6%, while HISS's were 8% too wide, DD-PBE0's 9% and DD-RSH-CAM's 34%. A measured gap is an extrapolated onset, which leaves out the tail states that set these. HSE06's changes with composition were off by 18% of the measured changes (0.14 eV), within our bar of 50%. With no bar set, for InGaZnO₄ and Ga₂O₃ the root of DD-PBE0's ε∞ was 3 to 5% under the refractive index at 620 to 980 nm, and that ε∞ with the ions' part was 1 and 10% over the static permittivity. The masses and edges weren't checked.", "cell": 5, "structure_in_r²SCAN": {"cube's_side_Å": 13.0356, "positions_Å": ["In 12.788 12.812 2.831", "In 9.412 6.518 10.602", "In 10.464 10.256 10.564", "In 10.356 6.827 1.368", "In 11.891 4.291 9.323", "In 5.724 12.176 1.256", "In 0.249 8.213 9.363", "In 6.829 12.059 4.402", "In 12.043 6.112 4.416", "In 5.574 10.550 9.725", "In 3.922 2.473 4.266", "In 7.415 9.234 2.110", "In 0.828 0.835 11.260", "In 2.853 1.098 0.989", "In 6.455 2.086 6.579", "In 2.365 10.442 1.254", "In 4.192 12.659 7.768", "In 5.207 0.762 11.109", "In 0.482 4.204 6.366", "In 10.617 0.907 10.023", "In 7.990 12.645 8.526", "In 4.158 7.096 2.227", "In 2.813 12.699 3.590", "In 0.412 11.629 8.589", "Ga 4.495 9.145 12.642", "Ga 9.327 10.940 6.069", "Ga 4.577 10.138 3.801", "Ga 6.258 7.391 4.472", "Ga 0.970 3.028 3.485", "Ga 11.466 9.639 7.245", "Ga 3.218 8.387 9.896", "Ga 8.462 8.819 8.434", "Ga 5.162 4.500 8.860", "Ga 2.860 6.314 12.409", "Ga 2.887 3.062 11.657", "Ga 7.631 1.798 3.164", "Ga 2.906 2.577 8.986", "Ga 2.856 11.572 11.233", "Ga 9.343 8.200 4.962", "Ga 7.590 8.658 12.206", "Ga 10.300 6.260 7.340", "Ga 8.150 12.101 11.628", "Ga 9.709 3.520 6.579", "Ga 6.062 7.280 9.881", "Ga 4.794 4.093 1.050", "Ga 2.749 9.843 7.249", "Ga 0.368 11.122 5.294", "Ga 1.006 8.007 5.927", "Ga 12.600 6.313 12.041", "Ga 2.675 5.633 4.677", "Ga 7.431 6.154 7.096", "Ga 0.935 5.906 1.856", "Ga 12.487 9.175 2.921", "Ga 7.902 4.101 1.408", "Ga 12.045 1.484 7.149", "Ga 10.639 3.502 12.380", "Ga 10.003 9.811 0.724", "Ga 11.120 2.549 4.060", "Ga 9.384 0.735 5.444", "Ga 0.056 9.580 12.635", "Ga 10.937 0.480 0.112", "Ga 7.734 2.901 9.783", "Ga 5.896 4.666 4.137", "Ga 8.823 5.176 3.986", "Ga 4.485 7.087 6.928", "Ga 1.965 0.718 6.320", "Ga 1.791 5.247 9.617", "Ga 9.331 12.381 2.619", "Ga 6.046 9.982 6.612", "Ga 13.025 3.158 0.649", "Ga 7.773 1.731 12.819", "Ga 6.937 5.084 11.645", "O 10.967 12.589 1.697", "O 10.767 6.115 9.100", "O 10.937 8.759 2.028", "O 12.333 11.226 6.783", "O 8.926 3.404 12.960", "O 3.232 1.490 7.625", "O 12.217 6.204 2.318", "O 12.522 1.838 3.005", "O 6.883 12.196 10.251", "O 4.656 7.886 8.805", "O 6.197 0.196 7.465", "O 5.355 3.423 5.455", "O 6.833 2.237 11.295", "O 6.068 10.762 2.788", "O 0.506 9.365 1.404", "O 1.296 2.131 12.877", "O 8.538 2.147 6.354", "O 4.377 0.322 2.270", "O 0.992 12.798 4.789", "O 3.841 9.971 10.876", "O 3.358 8.540 0.979", "O 11.162 1.313 5.537", "O 3.173 0.242 12.088", "O 7.332 5.827 5.180", "O 9.361 8.586 10.085", "O 0.034 5.625 10.418", "O 1.575 2.509 10.278", "O 11.677 5.585 6.415", "O 1.132 6.449 0.117", "O 5.949 6.195 3.009", "O 3.952 2.753 0.129", "O 1.992 7.064 9.420", "O 9.045 7.566 6.769", "O 7.561 12.975 2.460", "O 3.821 7.598 11.550", "O 1.560 9.835 5.785", "O 6.707 1.083 4.646", "O 7.812 8.341 3.926", "O 7.636 6.822 11.658", "O 6.397 3.152 8.492", "O 9.092 5.342 2.090", "O 2.309 1.808 3.002", "O 8.889 4.963 7.352", "O 3.870 5.647 0.744", "O 8.929 10.720 1.903", "O 7.569 7.155 8.753", "O 4.337 6.064 5.231", "O 5.664 5.707 7.541", "O 11.177 3.084 7.652", "O 2.951 10.666 3.265", "O 2.108 12.091 7.270", "O 6.345 8.902 10.795", "O 10.469 9.581 5.402", "O 1.912 9.647 8.914", "O 3.545 0.664 5.270", "O 4.743 3.771 2.849", "O 2.885 8.018 6.704", "O 0.670 2.006 6.558", "O 12.655 8.196 7.304", "O 1.535 10.657 12.335", "O 12.544 10.893 3.670", "O 0.993 4.031 1.908", "O 9.301 12.590 6.947", "O 8.585 10.376 12.154", "O 4.278 10.982 0.235", "O 4.299 12.338 9.863", "O 8.303 4.520 10.497", "O 9.275 12.138 4.467", "O 10.733 6.592 12.308", "O 12.602 3.909 4.451", "O 7.172 2.323 1.420", "O 5.611 5.497 10.394", "O 7.524 3.810 3.413", "O 2.593 4.848 11.305", "O 7.574 10.546 5.664", "O 12.102 10.047 9.243", "O 9.541 12.082 10.158", "O 2.295 6.379 3.020", "O 10.014 3.944 4.772", "O 12.170 0.454 8.652", "O 4.888 8.405 3.672", "O 6.630 0.007 12.655", "O 1.530 12.511 1.751", "O 9.744 10.049 7.814", "O 0.727 4.305 8.365", "O 8.774 1.514 9.221", "O 10.994 2.936 10.650", "O 9.181 0.496 12.481", "O 4.472 10.492 7.713", "O 11.322 10.253 12.516", "O 9.503 1.531 3.519", "O 1.161 6.134 5.630", "O 2.239 3.800 4.801", "O 11.907 0.193 11.611", "O 6.453 4.664 0.329", "O 12.938 8.177 11.443", "O 7.072 10.110 8.250", "O 6.194 8.835 0.432", "O 12.901 8.093 4.368", "O 3.330 4.373 8.638", "O 5.966 8.118 6.240", "O 8.814 8.296 0.667", "O 10.007 6.672 4.203", "O 5.079 11.074 5.289", "O 1.473 12.302 10.174", "O 4.189 2.463 10.374", "O 12.139 4.519 12.807", "O 11.418 2.205 0.507"], "greatest_shear_stress_from_being_held_cubic_GPa": 1.0}, "network_in_r²SCAN": {"percent_of_atoms_by_their_number_of_bonds": {"In": {"5": 62, "6": 38}, "Ga": {"4": 42, "5": 56, "6": 2}, "O": {"3": 76, "4": 24}}, "bonds'_quartiles_Å": {"In–O": [2.103, 2.148, 2.201], "Ga–O": [1.858, 1.89, 1.937]}, "percent_of_linked_polyhedra_that_share": {"a corner": 80, "an edge": 20, "a face": 1}, "radius_of_a_cell's_widest_void_to_the_nuclei_Å": 2.3, "Bragg_strength": 0.14, "percent_of_crystal-like_atoms": 2, "mean_Bader_charges_e": {"In": 1.96, "Ga": 1.97, "O": -1.31}}, "edge_states_in_HSE06": {"highest_filled": {"atoms_that_it_is_spread_over": 4, "percent_on": {"In": 2, "Ga": 2, "O": 95}}, "lowest_empty": {"atoms_that_it_is_spread_over": 155, "percent_on": {"In": 23, "Ga": 24, "O": 53}}}, "warnings_on_these_values": ["permittivities: soft_polar_mode"], "values": {"gap, in eV": {"r²SCAN": 1.83, "TASK": 2.88, "HSE06": 2.89, "HISS": 3.87, "DD-PBE0": 3.92, "DD-RSH-CAM": 4.64, "G₀W₀ on r²SCAN": 3.31}, "valence edge against a reference at the O atoms, in eV": {"r²SCAN": -10.33, "TASK": -10.87, "HSE06": -11.09, "HISS": -12.14, "DD-PBE0": -11.74, "DD-RSH-CAM": -12.47}, "conduction edge against a reference at the O atoms, in eV": {"r²SCAN": -8.51, "TASK": -7.99, "HSE06": -8.2, "HISS": -8.26, "DD-PBE0": -7.82, "DD-RSH-CAM": -7.83}, "electron's effective mass, in m₀": {"r²SCAN": 0.25, "TASK": 0.303, "HSE06": 0.269}, "optical permittivity ε∞": {"r²SCAN": 3.88, "DD-PBE0": 3.55}, "ions' part of the static permittivity": {"r²SCAN": 9.0}, "density, in g/cm³": {"r²SCAN": 5.87}, "mean In–O bond, in Å": {"r²SCAN": 2.168}, "mean Ga–O bond, in Å": {"r²SCAN": 1.915}, "mean number of bonds of In": {"r²SCAN": 5.38}, "mean number of bonds of Ga": {"r²SCAN": 4.6}, "mean number of bonds of O": {"r²SCAN": 3.24}}, "ageing_in_r²SCAN": {"trials": 396, "of_which_lowered_the_cell": 0, "lower_forms_taken": 0, "each_cell's_fall_in_energy_eV": [0.0], "like_trials_afterwards_at_random_sites": 24, "falls_of_over_0.04_eV_in_those": []}, "note_on_the_runs": "A run of the ageing, or of its test, holds dozens to hundreds of relaxations, of which only the longest gives the steps and atoms below. A figure in a warning there is one run's.", "run_times": ["anneals by molecular dynamics, and relaxations with a learned potential, and not DFT, 7 runs (180 atoms): 150 to 1,109 s each on one shared H100.", "r²SCAN relaxation of the atoms and the volume, in our DFT code (180 atoms): 42 s on 16 vCPUs (AMD EPYC).", "r²SCAN relaxations that age the cell, in our DFT code, 2 runs (179 to 181 atoms): 422 to 1,228 s each on one H200.", "permittivities by perturbation theory, in r²SCAN and then DD-PBE0, in our DFT code (180 atoms): 185 s on one H200.", "single points in r²SCAN, TASK, HSE06, HISS, DD-PBE0, DD-RSH-CAM, with the search for lower states, in our DFT code (180 atoms): 215 s on one H200.", "G₀W₀ on r²SCAN, in our DFT code (180 atoms): 41 s on one H200.", "effective masses by perturbation theory, in r²SCAN, TASK and HSE06, in our DFT code (180 atoms): 28 s on one H200.", "r²SCAN relaxations that test the cell's ageing, in our DFT code (179 atoms): 88 s on one H200."]}